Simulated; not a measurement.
{"formula": "SnGeVO6", "space_group": "P4_2nm", "property": "Raman spectrum", "method": {"name": "harmonic modes at Γ, from force constants by displacements in r²SCAN+U, and Born charges and Raman tensors by perturbation theory in PBEsol, with Placzek's formula for a powder's areas at 532 nm and 300 K, off resonance", "program": "The DFT code, with our own scripts for the modes, their symmetries and their areas", "known_error": "In our tests on 11 magnets with a gap, ten of them with a U, half of 62 measured Raman lines were met within 1.2%, and nine in ten within 3.8%."}, "notes": ["Strongest means of largest area. Widths aren't calculated, and a narrow line may stand taller.", "At third order the DFT code takes a magnet only in a GGA without a U, whose gap is usually far too narrow, and the response may then be several times too large. So the lines' areas, the permittivity and any longitudinal frequency are unsettled, and nothing that rests on them counts as a value.", "Only a few kinds of bond are examined in naming a mode's motion, so it may also stretch others.", "Polar modes are given at their transverse frequencies, with only the Raman area that is scattered within about 15 cm⁻¹ of those. Their longitudinal and oblique waves scatter at other frequencies, and are left out of the lines, the total and the shares.", "Scattering by magnons is left out.", "The values leave out spin–orbit coupling.", "The remaining notes are on the crystal's structure and ground state.", "r²SCAN+U can choose the wrong magnetic order, or give one to a crystal that really has none.", "A U can give moments to a compound with one d electron that really has none, as it does the metal SrVO₃, and VO₂, whose ions really pair."], "caution": "Some of these results are doubtful; see the notes after them.", "structure": {"cell": {"a": 4.534, "c": 9.077}, "sites": [["Sn", "2a", 0, 0, 0], ["Ge", "2a", 0, 0, 0.3342], ["V", "2a", 0, 0, 0.6663], ["O", "4c", 0.1835, 0.1835, 0.4981], ["O", "4c", 0.2012, 0.2012, 0.178], ["O", "4c", 0.2051, 0.2051, 0.8273]], "relaxed_in": "r²SCAN+U (U = 1 eV on V)", "starting_structure": "a calculated one from the Alexandria database"}, "values": {"lines_allowed_by_symmetry": 34, "strongest_line_cm-1": null, "strongest_line_percent_of_area": null, "strongest_line_efficiency_1e-9_per_cm_per_sr": null, "total_efficiency_1e-9_per_cm_per_sr": null, "lines": [{"frequency_cm-1": 122, "symmetry": "E", "area_percent_of_strongest": null, "kinetic_energy_and_motion": "Sn 79%"}, {"frequency_cm-1": 147, "symmetry": "E", "area_percent_of_strongest": null, "kinetic_energy_and_motion": "Ge 54%, V 37%"}, {"frequency_cm-1": 150, "symmetry": "B1", "area_percent_of_strongest": null, "kinetic_energy_and_motion": "O 100%"}, {"frequency_cm-1": 166, "symmetry": "B2", "area_percent_of_strongest": null, "kinetic_energy_and_motion": "Sn 55%, Ge 25%"}, {"frequency_cm-1": 222, "symmetry": "E", "area_percent_of_strongest": null, "kinetic_energy_and_motion": "O 65%, Sn 30%"}, {"frequency_cm-1": 244, "symmetry": "E", "area_percent_of_strongest": null, "kinetic_energy_and_motion": "Ge 28%, O 27%, Sn 24%"}, {"frequency_cm-1": 271, "symmetry": "B2", "area_percent_of_strongest": null, "kinetic_energy_and_motion": "Ge 44%, Sn 33%, O 18%"}, {"frequency_cm-1": 301, "symmetry": "A1", "area_percent_of_strongest": null, "kinetic_energy_and_motion": "Sn 55%, Ge 36%"}, {"frequency_cm-1": 306, "symmetry": "E", "area_percent_of_strongest": null, "kinetic_energy_and_motion": "V 47%, Ge 44%"}, {"frequency_cm-1": 313, "symmetry": "E", "area_percent_of_strongest": null, "kinetic_energy_and_motion": "O 78%, V 15%"}, {"frequency_cm-1": 323, "symmetry": "E", "area_percent_of_strongest": null, "kinetic_energy_and_motion": "O 87%"}, {"frequency_cm-1": 331, "symmetry": "B2", "area_percent_of_strongest": null, "kinetic_energy_and_motion": "V 54%, O 30%"}, {"frequency_cm-1": 364, "symmetry": "E", "area_percent_of_strongest": null, "kinetic_energy_and_motion": "V 43%, Ge 28%"}, {"frequency_cm-1": 367, "symmetry": "B1", "area_percent_of_strongest": null, "kinetic_energy_and_motion": "O 100%"}, {"frequency_cm-1": 375, "symmetry": "A1", "area_percent_of_strongest": null, "kinetic_energy_and_motion": "V 51%, Ge 35%"}, {"frequency_cm-1": 417, "symmetry": "A1", "area_percent_of_strongest": null, "kinetic_energy_and_motion": "O 65%, V 27%; stretches V–O"}, {"frequency_cm-1": 420, "symmetry": "B1", "area_percent_of_strongest": null, "kinetic_energy_and_motion": "O 100%"}, {"frequency_cm-1": 466, "symmetry": "E", "area_percent_of_strongest": null, "kinetic_energy_and_motion": "O 98%; stretches Ge–O and V–O"}, {"frequency_cm-1": 491, "symmetry": "E", "area_percent_of_strongest": null, "kinetic_energy_and_motion": "O 97%; stretches V–O"}, {"frequency_cm-1": 508, "symmetry": "E", "area_percent_of_strongest": null, "kinetic_energy_and_motion": "O 97%; stretches V–O"}, {"frequency_cm-1": 544, "symmetry": "B2", "area_percent_of_strongest": null, "kinetic_energy_and_motion": "O 97%; stretches Ge–O and V–O"}, {"frequency_cm-1": 551, "symmetry": "E", "area_percent_of_strongest": null, "kinetic_energy_and_motion": "O 97%"}, {"frequency_cm-1": 557, "symmetry": "A1", "area_percent_of_strongest": null, "kinetic_energy_and_motion": "O 97%; stretches Ge–O"}, {"frequency_cm-1": 601, "symmetry": "A1", "area_percent_of_strongest": null, "kinetic_energy_and_motion": "O 99%; stretches V–O"}, {"frequency_cm-1": 603, "symmetry": "B2", "area_percent_of_strongest": null, "kinetic_energy_and_motion": "O 93%"}, {"frequency_cm-1": 615, "symmetry": "A1", "area_percent_of_strongest": null, "kinetic_energy_and_motion": "O 99%"}, {"frequency_cm-1": 615, "symmetry": "E", "area_percent_of_strongest": null, "kinetic_energy_and_motion": "O 96%; stretches Ge–O"}, {"frequency_cm-1": 641, "symmetry": "E", "area_percent_of_strongest": null, "kinetic_energy_and_motion": "O 90%"}, {"frequency_cm-1": 673, "symmetry": "B2", "area_percent_of_strongest": null, "kinetic_energy_and_motion": "O 83%"}, {"frequency_cm-1": 684, "symmetry": "B2", "area_percent_of_strongest": null, "kinetic_energy_and_motion": "O 85%; stretches Ge–O and V–O"}, {"frequency_cm-1": 715, "symmetry": "B2", "area_percent_of_strongest": null, "kinetic_energy_and_motion": "O 87%; stretches V–O and Ge–O"}, {"frequency_cm-1": 749, "symmetry": "A1", "area_percent_of_strongest": null, "kinetic_energy_and_motion": "O 99%; stretches Ge–O and V–O"}, {"frequency_cm-1": 785, "symmetry": "A1", "area_percent_of_strongest": null, "kinetic_energy_and_motion": "O 100%"}, {"frequency_cm-1": 815, "symmetry": "B2", "area_percent_of_strongest": null, "kinetic_energy_and_motion": "O 100%"}], "optical_modes_by_where_symmetry_allows_them": {"Raman": "3B1 + 9B2", "Raman and infrared": "8A1 + 14E", "neither Raman nor infrared": "3A2"}, "mean_electronic_permittivity_in_PBEsol": null}, "ground_state": {"method": "r²SCAN+U", "program": "dft", "energy_above_hull_meV_per_atom": 24, "magnetic_order": "antiferromagnetic"}, "notes_on_the_results": {"notes": ["Those differ slightly, which adds to the error of any difference between the runs, and can by itself fail a check.", "By the unsettled areas, the line of largest area, at 615 cm⁻¹ and of symmetry A1, has an efficiency of 893 × 10⁻⁹ per cm and steradian, and 25% of the area of all the transverse lines. Together, they have 3631 × 10⁻⁹ per cm and steradian.", "In the vibration at 615 cm⁻¹, with the largest move of an atom taken as 0.1 Å, the first-order changes of length include −0.05 to +0.06 Å for Ge–O (1.89 to 1.92 Å long, and changing most at 1.90), −0.04 to −0.02 Å for V–O (1.92 to 1.97 Å long, and changing most at 1.92) and −0.03 to +0.10 Å for Sn–O (2.03 to 2.07 Å long, and changing most at 2.05).", "For the three strongest lines by the unsettled areas, the sites with at least 15% of the kinetic energy are: O3 (64%), O1 (18%) and O2 (17%) in the A1 line at 615 cm⁻¹; O1 (45%), O2 (39%) and O3 (15%) in the A1 line at 601 cm⁻¹; O1 (85%) in the A1 line at 785 cm⁻¹. An element's sites are numbered in the structure's order.", "With a least direct gap of only 0.49 eV in PBEsol, the Raman strengths are rough, and in our test a gap of 1.2 eV gave ZnO the wrong strongest line. They grow fast as a gap narrows, so any error in the gap shows in them, and a laser of 2.33 eV that is near the real gap, or above it, gives other strengths, by resonance.", "A separate calculation of its harmonic spectrum, by frozen waves, found no imaginary mode at its own wavevectors."]}, "run_times": {"this_property": ["r²SCAN+U finite-difference Γ-point phonons with their ground state (18 atoms, 72 k-points, spin-polarised): 5.7 min on 16 vCPUs (AMD EPYC).", "PBEsol single point (18 atoms, 75 k-points, spin-polarised): 24 s on 4 vCPUs (Intel Xeon).", "PBEsol DFPT Raman tensors and χ⁽²⁾ with their ground state (18 atoms, 75 k-points, 256-point k-mesh for the field's response in a reduced basis, spin-polarised): 27 min on 16 vCPUs (Intel Xeon).", "PBEsol single point, 3 runs (18 atoms, spin-polarised): from 44 s (75 k-points) to 94 s (192 k-points) on 4 vCPUs (Intel Xeon), summing to 3.1 min.", "PBEsol DFPT permittivity and Born charges with their ground state (18 atoms, 72 k-points, 576-point k-mesh for the field's response in a reduced basis, spin-polarised): 5.6 min on 16 vCPUs (Intel Xeon).", "PBEsol single point with band energies, 2 runs (18 atoms, 192 k-points, spin-polarised): 24 s (bands at 39 k-points) and 42 s (bands at 113 k-points) on 16 vCPUs (Intel Xeon).", "Together these used 11 vCPU-hours."]}}